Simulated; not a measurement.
{"formula": "La3CoGa3Sn2", "space_group": "P-62m", "property": "magnetic ground state among collinear orders", "method": {"name": "r²SCAN", "program": "dft", "known_error": "On metals of V to Ni other than oxides and halides in our tests, it told rightly whether a magnet has a net moment or is an antiferromagnet in 82 of 96, made strong magnets' net moments 14% too large on average, and gave moments to 13 of 22 that have no magnetic order. Its competing phases and elements may have used any of our builds. Put on one zero, their energies agreed within 0.13 meV per atom in nine of ten, but about one magnetic run in fifty ended in another state."}, "notes": ["The moments are spins alone, and a site's is that within a sphere whose radius is about 0.4 of its atom's shortest bond.", "The values with spin–orbit coupling rest on a further run, with no atom moved and the spins started along c. All the others leave it out.", "The polarisation is averaged over about 0.1 eV.", "Moments that are too large can reverse the polarisation's sign, as they do in iron.", "r²SCAN puts the magnetic metals Cr, Fe and Co too low in energy beside many of their compounds, so one that has been made can seem unstable, most of all where that element is among its competing phases.", "In our tests r²SCAN made most magnetic metals' net moments too large, a few by over half. A weak moment can be several times too large, and even a large one may not be real."], "caution": "Some of these results are doubtful; see the notes after them.", "values": {"magnetic_order": "ferromagnetic", "kind_of_order_is_decided_in_this_method": true, "net_moment_μB_per_formula_unit": 0.71, "magnetisation_T": 0.037, "site_moments_μB": {"La": -0.03, "Co": 1.06}, "spin_polarisation_at_fermi_level_percent": 36, "with_spin_orbit": {"sizes_of_spin_moments_μB": {"Co": 1.03}, "net_spin_moment_μB_per_formula_unit": 0.65}, "without_it_on_the_same_k_points": {"sizes_of_spin_moments_μB": {"Co": 1.03}, "net_spin_moment_μB_per_formula_unit": 0.64}, "list_of_orders": [{"order": "parallel spins", "energy_meV_per_magnetic_atom": 0}, {"order": "spins opposed in none of the Co–Co pairs at 4.49 Å and 1/3 at 7.53 Å", "energy_meV_per_magnetic_atom": 12.5}, {"order": "spins opposed in none of the Co–Co pairs at 4.49 Å and 2/3 at 7.53 Å", "energy_meV_per_magnetic_atom": 18.8}, {"order": "spins opposed in all of the Co–Co pairs at 4.49 Å and none at 7.53 Å", "energy_meV_per_magnetic_atom": 48}]}, "structure": {"cell": {"a": 7.531, "c": 4.491}, "sites": [["La", "3f", 0.3742, 0, 0], ["Co", "1a", 0, 0, 0], ["Ga", "3g", 0.7893, 0, 0.5], ["Sn", "2d", "1/3", "2/3", 0.5]], "relaxed_in": "r²SCAN", "starting_structure": "a guess, made by putting other elements into a known structure and scaling its cell"}, "ground_state": {"method": "r²SCAN", "program": "dft", "energy_above_hull_meV_per_atom": 136}, "notes_on_the_results": {"notes": ["By their coarse meshes of k-points, the list's energies can be several meV off.", "This is the lowest state found from six collinear starts. The list's distances and energies, per Co, are from rougher runs with fewer k-points, on the structure relaxed from parallel spins. With the full k-points, and relaxed only where that promised a gain, the best other state of short period (spins opposed in none of the pairs at 4.49 Å and 2/3 at 7.53 Å) lies 18.9 meV per Co higher. An order that turns over less often, as with two layers up and two down, or unevenly, as with one spin in four, lies closer to parallel spins, at +10.7 meV per Co with the full k-points, but isn't counted as the best other state. The list leaves out further states, from +51 up."]}}